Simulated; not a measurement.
{"material": "Al(111) on RuO₂(110) (rutile structure)", "family": "metal films on ceramics with which they would react", "design": {"metal": "Al(111)", "substrate": "RuO2(110)"}, "interface": "Al(111) on RuO₂(110) (rutile structure)", "metal_structure": "fcc", "model": "A clean film on a clean face, at 0 K. It is strained to a common cell with at least six of its atoms to a layer, and never to a smaller one or a multiple of that, even where the two lattices match, so it usually meets the face at many different sites. The work of adhesion is the work to part them, or twice the metal's surface energy if that is less. The contact angle follows from it by the Young–Dupré equation.", "method": "r²SCAN+rVV10 with PAW at 450 eV, in the DFT code. The learned potential PET-MAD searched for the face's reconstruction and the film's placing, and DFT relaxed the lowest that it found, with the ceramic's lower half held and the film's outer layers rigid. There is no dipole correction. Each material's crystal and surface energy, and an insulator's band edges, were calculated once beforehand, and aren't among this design's timed runs.", "check_against_measurements": {"summary": "This method failed its check. On 45 pairs that would react, changes in the work of adhesion were 1.3 J/m² from those of liquid drops, mostly read at second hand, where 0.45 was allowed and predicting none gives 0.94. Under half of the large changes had the right sign. The drops' works were divided by 0.78, for temperature. A real drop lies on the products of its reaction, while this film lies on the unreacted crystal. The angle was not scored, and the height and any barrier are unchecked.", "properties": {}}, "caution": "Some of these results are doubtful; see the notes after them.", "work_of_adhesion_J_per_m2": 2.06, "work_to_part_J_per_m2": 3.3, "work_to_part_before_sides_relax_J_per_m2": 5.95, "work_to_part_by_PET_MAD_J_per_m2": 2.81, "given_back_as_sides_relax_J_per_m2": {"film": 0.44, "ceramic": 2.21}, "contact_angle_degrees": 0, "metal_surface_energy_J_per_m2": 1.03, "ceramic_surface_energy_mean_of_both_faces_J_per_m2": 1.71, "first_layer_above_highest_ceramic_atom_angstrom": 0.63, "first_layer_to_nearest_ceramic_atom": {"Al–O": {"least_angstrom": 1.82, "mean_angstrom": 2.05, "film_atoms": 12, "film_atoms_near_the_least": 10, "near_means_within_angstrom": 0.35}, "Al–Ru": {"least_angstrom": 2.44, "mean_angstrom": 2.81, "film_atoms": 12, "film_atoms_near_the_least": 8, "near_means_within_angstrom": 0.35}}, "in_the_top_angstrom_of_a_cell_of_the_bare_face": "1 O", "area_angstrom2": 78.4, "film_principal_strains": [0.0118, -0.0627], "angle_as_laid_between_film_shortest_in_plane_bond_and_face_shortest_repeat_degrees": 22.1, "k_mesh": [4, 3, 1], "crystals": ["RuO₂ is indexed in P42/mnm, with a = 4.467 Å, c = 3.104 Å, as DFT relaxed it. It started from the Crystallography Open Database's entry 9007541, which PET-MAD relaxed first."], "structure_relaxed_by_PET_MAD": {"cell_angstrom": [[-6.317, 3.104, 0.0], [-6.317, -9.311, 0.0], [0.0, 0.0, 28.367]], "elements": ["O", "O", "O", "O", "Ru", "Ru", "Ru", "Ru", "Ru", "Ru", "Ru", "Ru", "O", "O", "O", "O", "O", "O", "O", "O", "O", "O", "O", "O", "O", "O", "O", "O", "Ru", "Ru", "Ru", "Ru", "Ru", "Ru", "Ru", "Ru", "O", "O", "O", "O", "O", "O", "O", "O", "O", "O", "O", "O", "O", "O", "O", "O", "Ru", "Ru", "Ru", "Ru", "Ru", "Ru", "Ru", "Ru", "O", "O", "O", "O", "O", "O", "O", "O", "O", "O", "O", "O", "Al", "Al", "Al", "Al", "Al", "Al", "Al", "Al", "Al", "Al", "Al", "Al", "Al", "Al", "Al", "Al", "Al", "Al", "Al", "Al", "Al", "Al", "Al", "Al", "Al", "Al", "Al", "Al", "Al", "Al", "Al", "Al", "Al", "Al", "Al", "Al", "Al", "Al", "Al", "Al", "Al", "Al", "Al", "Al", "Al", "Al", "Al", "Al"], "positions_angstrom": [[-9.477, -6.209, 5.5], [-9.477, -3.105, 5.5], [-3.16, -0.001, 5.5], [-3.16, -3.105, 5.5], [-6.318, -6.209, 6.749], [-6.318, -3.105, 6.749], [-0.001, -0.002, 6.749], [-6.318, -0.002, 6.749], [-9.477, -4.657, 6.582], [-3.16, -4.657, 6.582], [-3.16, 1.551, 6.582], [-3.16, -1.553, 6.582], [-11.432, -4.657, 6.62], [-5.114, -4.657, 6.62], [-5.114, 1.55, 6.62], [-5.114, -1.553, 6.62], [-7.522, -4.658, 6.62], [-7.522, -1.554, 6.62], [-7.522, -7.761, 6.62], [-1.205, -1.554, 6.62], [-9.477, -6.208, 7.896], [-9.477, -3.104, 7.896], [-3.159, -0.001, 7.896], [-3.159, -3.104, 7.896], [-6.317, -6.208, 8.608], [-6.317, -3.104, 8.608], [-0.0, -0.0, 8.608], [-6.317, -0.0, 8.608], [-9.476, -6.208, 9.824], [-9.476, -3.104, 9.824], [-3.159, -0.0, 9.824], [-3.159, -3.104, 9.824], [-6.317, -4.656, 9.824], [-6.317, -1.552, 9.824], [-6.317, -7.76, 9.824], [-6.317, 1.552, 9.824], [-8.246, -4.656, 9.824], [-8.246, -1.552, 9.824], [-8.246, -7.76, 9.824], [-1.929, -1.552, 9.824], [-10.705, -4.656, 9.824], [-4.388, -4.656, 9.824], [-4.388, 1.552, 9.824], [-4.388, -1.552, 9.824], [-6.295, -6.224, 11.066], [-6.336, -3.082, 11.047], [0.001, 0.001, 11.104], [-6.356, -0.006, 11.12], [-9.468, -6.146, 11.712], [-9.422, -3.127, 11.779], [-3.13, -0.071, 11.73], [-3.128, -3.11, 11.79], [-6.255, -6.174, 13.12], [-6.254, -3.175, 13.049], [0.021, 0.009, 13.167], [-6.288, -0.047, 13.18], [-9.365, -4.674, 12.984], [-3.18, -4.67, 12.962], [-3.134, 1.552, 12.719], [-3.221, -1.548, 12.976], [-11.298, -4.646, 13.352], [-5.043, -4.679, 12.93], [-5.047, 1.536, 13.079], [-5.109, -1.585, 13.009], [-7.483, -4.684, 12.96], [-7.565, -1.607, 13.383], [-7.543, -7.724, 13.099], [-1.274, -1.565, 13.371], [-9.415, -6.35, 14.578], [-9.31, -3.091, 14.456], [-3.149, 0.458, 14.779], [-3.372, -3.169, 14.422], [-13.509, -7.435, 15.181], [-17.222, -4.475, 14.876], [-14.315, -4.544, 14.893], [-15.012, -9.508, 15.983], [-18.664, -6.658, 15.895], [-15.981, -6.964, 16.139], [-16.623, -12.019, 15.944], [-20.276, -8.736, 15.067], [-17.597, -9.137, 15.37], [-18.08, -14.142, 15.169], [-21.835, -11.532, 16.099], [-19.155, -11.355, 15.492], [-14.467, -6.378, 18.256], [-11.876, -6.717, 17.493], [-15.68, -3.832, 18.291], [-16.255, -8.771, 18.248], [-13.537, -8.959, 18.261], [-17.22, -6.112, 18.294], [-17.889, -11.083, 18.192], [-15.202, -11.327, 18.145], [-18.887, -8.488, 18.075], [-19.496, -13.415, 17.495], [-16.896, -13.653, 18.222], [-20.469, -10.771, 18.252], [-15.871, -5.394, 20.564], [-13.239, -5.653, 20.564], [-10.606, -5.912, 20.564], [-17.45, -7.722, 20.564], [-14.818, -7.981, 20.564], [-12.186, -8.239, 20.564], [-19.029, -10.05, 20.564], [-16.397, -10.308, 20.564], [-13.765, -10.567, 20.564], [-20.609, -12.378, 20.564], [-17.977, -12.636, 20.564], [-15.344, -12.895, 20.564], [-13.414, -7.291, 22.867], [-17.099, -4.446, 22.867], [-14.467, -4.704, 22.867], [-14.993, -9.619, 22.867], [-18.678, -6.774, 22.867], [-16.046, -7.032, 22.867], [-16.573, -11.947, 22.867], [-20.258, -9.101, 22.867], [-17.626, -9.36, 22.867], [-18.152, -14.274, 22.867], [-21.837, -11.429, 22.867], [-19.205, -11.688, 22.867]]}, "structure_relaxed_by_DFT": {"cell_angstrom": [[-6.317, 3.104, 0.0], [-6.317, -9.311, 0.0], [0.0, 0.0, 28.367]], "elements": ["O", "O", "O", "O", "Ru", "Ru", "Ru", "Ru", "Ru", "Ru", "Ru", "Ru", "O", "O", "O", "O", "O", "O", "O", "O", "O", "O", "O", "O", "O", "O", "O", "O", "Ru", "Ru", "Ru", "Ru", "Ru", "Ru", "Ru", "Ru", "O", "O", "O", "O", "O", "O", "O", "O", "O", "O", "O", "O", "O", "O", "O", "O", "Ru", "Ru", "Ru", "Ru", "Ru", "Ru", "Ru", "Ru", "O", "O", "O", "O", "O", "O", "O", "O", "O", "O", "O", "O", "Al", "Al", "Al", "Al", "Al", "Al", "Al", "Al", "Al", "Al", "Al", "Al", "Al", "Al", "Al", "Al", "Al", "Al", "Al", "Al", "Al", "Al", "Al", "Al", "Al", "Al", "Al", "Al", "Al", "Al", "Al", "Al", "Al", "Al", "Al", "Al", "Al", "Al", "Al", "Al", "Al", "Al", "Al", "Al", "Al", "Al", "Al", "Al"], "positions_angstrom": [[-9.477, -6.209, 5.5], [-9.477, -3.105, 5.5], [-3.16, -0.001, 5.5], [-3.16, -3.105, 5.5], [-6.318, -6.209, 6.749], [-6.318, -3.105, 6.749], [-0.001, -0.002, 6.749], [-6.318, -0.002, 6.749], [-9.477, -4.657, 6.582], [-3.16, -4.657, 6.582], [-3.16, 1.551, 6.582], [-3.16, -1.553, 6.582], [-11.432, -4.657, 6.62], [-5.114, -4.657, 6.62], [-5.114, 1.55, 6.62], [-5.114, -1.553, 6.62], [-7.522, -4.658, 6.62], [-7.522, -1.554, 6.62], [-7.522, -7.761, 6.62], [-1.205, -1.554, 6.62], [-9.477, -6.208, 7.896], [-9.477, -3.104, 7.896], [-3.159, -0.001, 7.896], [-3.159, -3.104, 7.896], [-6.317, -6.208, 8.608], [-6.317, -3.104, 8.608], [-0.0, -0.0, 8.608], [-6.317, -0.0, 8.608], [-9.476, -6.208, 9.824], [-9.476, -3.104, 9.824], [-3.159, 0.0, 9.824], [-3.159, -3.104, 9.824], [-6.317, -4.656, 9.824], [-6.317, -1.552, 9.824], [-6.317, -7.76, 9.824], [-6.317, 1.552, 9.824], [-8.246, -4.656, 9.824], [-8.246, -1.552, 9.824], [-8.246, -7.76, 9.824], [-1.929, -1.552, 9.824], [-10.705, -4.656, 9.824], [-4.388, -4.656, 9.824], [-4.388, 1.552, 9.824], [-4.388, -1.552, 9.824], [-6.296, -6.219, 11.059], [-6.321, -3.09, 11.033], [0.002, -0.0, 11.093], [-6.338, -0.008, 11.103], [-9.486, -6.181, 11.694], [-9.429, -3.13, 11.747], [-3.157, -0.047, 11.711], [-3.15, -3.098, 11.762], [-6.271, -6.176, 13.133], [-6.261, -3.179, 13.054], [-0.007, 0.025, 13.234], [-6.305, -0.03, 13.237], [-9.384, -4.694, 12.932], [-3.182, -4.666, 12.909], [-3.163, 1.539, 12.755], [-3.235, -1.526, 12.947], [-11.299, -4.635, 13.327], [-5.034, -4.694, 12.956], [-5.062, 1.558, 13.129], [-5.108, -1.574, 13.045], [-7.51, -4.681, 12.934], [-7.576, -1.596, 13.279], [-7.57, -7.717, 13.087], [-1.3, -1.568, 13.324], [-9.441, -6.358, 14.536], [-9.301, -3.096, 14.414], [-3.158, 0.528, 14.851], [-3.377, -3.181, 14.416], [-13.529, -7.463, 15.143], [-17.263, -4.468, 14.923], [-14.297, -4.517, 14.895], [-15.007, -9.55, 15.951], [-18.682, -6.69, 15.879], [-16.016, -7.004, 16.076], [-16.593, -12.061, 15.911], [-20.276, -8.717, 14.95], [-17.627, -9.19, 15.332], [-18.102, -14.123, 15.157], [-21.871, -11.577, 16.067], [-19.165, -11.459, 15.547], [-14.501, -6.378, 18.214], [-11.888, -6.697, 17.497], [-15.685, -3.835, 18.254], [-16.25, -8.738, 18.214], [-13.549, -8.943, 18.221], [-17.233, -6.082, 18.236], [-17.854, -11.045, 18.108], [-15.192, -11.308, 18.154], [-18.881, -8.488, 18.094], [-19.464, -13.412, 17.593], [-16.84, -13.636, 18.215], [-20.448, -10.752, 18.152], [-15.871, -5.39, 20.501], [-13.239, -5.648, 20.501], [-10.607, -5.907, 20.501], [-17.451, -7.717, 20.501], [-14.819, -7.976, 20.501], [-12.186, -8.235, 20.501], [-19.03, -10.045, 20.501], [-16.398, -10.304, 20.501], [-13.766, -10.562, 20.501], [-20.609, -12.373, 20.501], [-17.977, -12.632, 20.501], [-15.345, -12.89, 20.501], [-13.415, -7.286, 22.804], [-17.1, -4.441, 22.804], [-14.468, -4.7, 22.804], [-14.994, -9.614, 22.804], [-18.679, -6.769, 22.804], [-16.047, -7.028, 22.804], [-16.573, -11.942, 22.804], [-20.258, -9.097, 22.804], [-17.626, -9.355, 22.804], [-18.153, -14.27, 22.804], [-21.838, -11.425, 22.804], [-19.206, -11.683, 22.804]]}, "work_of_adhesion_is_capped": "The calculated work to part is larger than the metal's own work of cohesion, so the work of adhesion is the latter. The work to part is the interface's, and a margin of under about 0.1 J/m² doesn't settle which would break first.", "notes_on_the_results": {"known_limit": "The work to part is the strained film's, while the metal's surface energy is the unstrained one. The contact angle, the cap on the work of adhesion and any interface energy therefore mix the two, and may be biased where the strain changes the film's area by over 5%, as it does in this cell. The size of that bias wasn't calculated. There is no Hubbard U, and no spin unless the metal is a magnet, so the oxide's metal ions at the cut face may be poorly described. ", "warnings": ["The ceramic's top, from which the height is taken, is at its highest O, and 0.67 Å above the bare face's. Of the atoms in its outer 1 Å, 7 of 7 O have risen by 0.24 to 0.74 Å and 2 of 2 Ru have risen by 0.34 Å.", "By PET-MAD's energies of known phases, these two would react, by 1.72 eV an atom. This is their contact before any new phase has grown."]}, "run_times": ["search of a film's placings with PET-MAD (120 atoms): 135 s on 16 vCPUs (AMD EPYC).", "r²SCAN+rVV10 relaxation of a slab, 6 runs (48 to 120 atoms): 82 to 892 s each on 16 vCPUs (AMD EPYC, Intel Xeon)."]}